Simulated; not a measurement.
{"formula": "AlN", "crystal": "AlN", "space_group": "P6_3mc", "property": "how much a point defect lowers the lattice thermal conductivity", "of": {"charge": 4, "unpaired_electrons": 0, "masses_amu": {"Si": 28.1}, "1e20_per_cm3_as_percent_of_the_atoms": 0.1}, "series": ["Defects between the atoms in AlN, at a charge of +4, as scatterers of heat", "Si between the atoms in AlN, at each charge, as a scatterer of heat", "Si between the atoms in different crystals, at a charge of +4, as a scatterer of heat"], "method": {"programs": "VASP 6.6.1 for the forces, phono3py 4.13 for three-phonon scattering and the Boltzmann equation, FourPhonon 1.3 for four-phonon scattering, and our own scripts for the sum over the three lowest branches, isotope scattering (by Tamura's formula), relaxations, force constants and T-matrix", "steps": ["The defect's spin and starting structure were taken from a separate search of ours in VASP, among several structures. ", "It was relaxed in r²SCAN in supercells of 72 and 192 sites, and from r²SCAN's structure in HSE06 and in PBEsol in 72, each at that method's own lattice constants, in a uniform background charge. Since one k-point can distort a defect in the small supercell, r²SCAN relaxed it there with 3 symmetric ones, and the force that one alone then leaves was taken out of the other two methods' relaxations. Its distances and stretching constants are given for the large supercell in r²SCAN, and for the small one in the other two.", "In each of those, force constants were calculated for the guest and its first neighbours, and for any far-moved or spin-bearing atoms and their neighbours, by moves of ±0.02 Å, with symmetry used for equivalent atoms. In r²SCAN's small supercell that was done for the nearest 22 atoms, out to about the second neighbours, and every method takes the outer ones' part from there. HSE06 and PBEsol take the change from the small supercell to the large one from r²SCAN. Further out, to about 9 Å, the change in the force constants comes from the defect's strain and the pure crystal's third-order constants.", "Each phonon's rate of scattering is the T-matrix's, which holds to all orders for one defect in an endless crystal (after Mingo and others, 2010). It's averaged over the defect's orientations, multiplied by the concentration, and added to the phonon's other rates. A rate that is given for a frequency is a weighted mean over the phonons within about 12% of it, each scaled to it as the fourth power (or within about 20% and as the square, for the pure crystal's). So near a sharp resonance it can be far from the rate at that very frequency. Mass and bonds interfere, so their separate parts don't add up to the whole. A resonance here is a frequency at which one scattering channel's phase shift rises through an odd multiple of π/2, where that channel scatters as strongly as it can. It may be sharp or very broad, and is counted only if the shift goes on by at least 0.1π before it falls back. The shifts are found with the crystal's spectrum smoothed over about 0.2% of its highest frequency, so a resonance that needs a sharper feature of that spectrum, such as a flat band's edge, isn't counted. In 200 tests on coarser grids of frequencies and wavevectors, 96% gave the same result within 3%. In the others the lowest resonance moved by up to 60%, or was found on only one grid.", "The pure crystal was relaxed in each method, at 0 K and with no thermal expansion. HSE06's was relaxed in r²SCAN with the hybrid's change in the forces and stress added, as found in a supercell of 72 atoms.", "Its harmonic force constants come from moving each atom by ±0.02 Å, in r²SCAN in a supercell of 192 atoms. HSE06's and PBEsol's are those, plus the method's own difference from r²SCAN in 72 atoms. Each supercell has one k-point, away from Γ, and a cutoff of 420 eV. The dipoles' long-range part has VASP's Born charges in PBEsol, and the electronic permittivity in r²SCAN from our DFT code. It's multiplied by 1.01 in HSE06 and 0.92 in PBEsol, as fitted to their distant force constants.", "Its third- and fourth-order constants were fitted to the forces in small, randomly shaken supercells, in r²SCAN and in PBEsol. HSE06 has no fit of its own. It takes r²SCAN's, with the third order multiplied by 0.99, the ratio of the two methods' cubic forces in one shaken supercell.", "The conductivity is the lattice's alone, with three-phonon, four-phonon and natural isotope scattering, and is a mean over directions unless one is named. Relaxation times were summed over a mesh of 10,625 wavevectors, except in the three lowest branches, which our own script summed over 6,000 distinct ones that crowd towards Γ. There the three- and four-phonon rates are interpolated, with the three-phonon ones near Γ calculated on meshes two and four times as fine. For longer waves than were calculated, both are taken to fall as the square of the frequency. What the full solution of the Boltzmann equation adds to the relaxation times' result was taken from a mesh of 2,025 wavevectors, and the tunnelling between branches was added."], "known_error": "This method missed our pass mark against measurements at 300 K. For 11 impurities that give few free carriers, r²SCAN's added thermal resistivity is typically off by a factor of 1.6, either way, where the mark was 1.5. The worst three are off by 2.5 to 3, and the conductivity itself typically by 22%. Of 21 pairs of their samples that differ clearly, 15 are in the right order. A twelfth impurity gave no result. No interstitial is in that check. It's much worse for dopants that give free carriers. For five in Si, 3C-SiC and GaN, the measured added resistivity is typically four times r²SCAN's, and can be far more, probably because the carriers' own scattering is left out. So these values aren't those of a crystal with that many free carriers. The change in the force constants is cut off beyond the nearest atoms, in every method alike. Against r²SCAN's own forces for a frozen sound wave, on ten dopants, that put the bonds' part of the scattering off by about 10% in the middle of the acoustic band, and by a typical factor of 1.5 (2.7 at worst) at the lowest frequencies tested, either way. Against published calculations of 12 defects, r²SCAN's added resistivity is within 40% for nine. For three shallow dopants it's about two to four times smaller than theirs, which we haven't explained."}, "structure": {"host": {"sites_in_r²SCAN": [["Al", "2b", 0.3333, 0.6667, 0.0017], ["N", "2b", 0.3333, 0.6667, 0.3833]], "starting_structure": "a measured one from the Crystallography Open Database"}, "the_guest's_place_in_r²SCAN_as_fractions_of_the_cell": [0.279, 0.639, 0.974], "nearby_atoms_in_r²SCAN_in_Å_from_the_guest_with_x_along_a_and_y_in_the_plane_of_a_and_b": [["Si", 0.0, 0.0, 0.0], ["N", -1.4, -0.81, -0.47], ["N", 1.58, -0.73, -0.41], ["N", 0.16, 1.73, -0.41], ["N", 0.22, 0.13, 1.85], ["Al", 1.77, 1.02, 1.13], ["N", 0.11, 0.07, -2.94], ["Al", -1.45, -0.84, -2.45], ["Al", -3.01, 0.1, 0.14], ["Al", -1.42, -2.66, 0.14], ["Al", 1.65, -0.84, -2.43], ["Al", 0.1, 1.85, -2.43], ["Al", -1.46, -0.84, 2.63], ["Al", -1.48, 2.77, 0.15], ["Al", 1.66, -2.67, 0.15], ["Al", 1.7, -0.96, 2.72], ["Al", 0.02, 1.96, 2.72]]}, "notes": {"on all the methods": ["These values are for this defect alone, spread at random, with no clusters or precipitates. The higher concentrations may be far more than the crystal can dissolve.", "A charged defect comes with free carriers or with other defects that balance its charge, and their own scattering is left out, as is any heat that carriers conduct. For a shallow dopant, the free carriers can scatter more than the dopant does.", "The charge's pull on the ions is included only within the supercell. In 16 tests in r²SCAN, carrying it on to 11 Å by Coulomb's law typically raised the added resistivity by about 10% (from −4 to +21%), so it's probably a little low here, unless other charges screen that pull. The rates at the lowest frequencies typically rose by half, and at most nearly threefold, while some others fell. In 56 more tests it moved the lowest resonance by over 10% in about a tenth, and at most by a factor of two.", "Spin–orbit coupling is left out.", "In r²SCAN, the added resistivity at 1e20 per cm³ changes by 1.9% without the finest mesh of wavevectors, by relaxation times, and by 8.8% if the second neighbours' own force constants come from the strain alone.", "The pure crystal's own force constants and scattering rates were calculated once beforehand, in 203 core-hours, which the runs below leave out.", "VASP prints its BRMIX warning once in a charged cell's first, rough run, since that starts from neutral atoms' density. That one is harmless."], "on r²SCAN": ["An atom beside the defect is held so loosely that it would move by 0.17 Å (root mean square) along its softest direction at 300 K, against 0.05 Å in the pure crystal. Harmonic force constants describe that poorly, so these values are rough."], "on HSE06": ["An atom beside the defect is held so loosely that it would move by 0.18 Å (root mean square) along its softest direction at 300 K, against 0.05 Å in the pure crystal. Harmonic force constants describe that poorly, so these values are rough."]}, "run_times": ["r²SCAN relaxation in VASP, 3 runs (73 to 193 atoms): 79 to 1,360 s each on 32 vCPUs (AMD EPYC, Intel Xeon).", "r²SCAN relaxation in VASP (73 atoms): 60 s on 16 vCPUs (AMD EPYC).", "r²SCAN force constants in VASP, 2 runs (73 atoms): 854 to 2,020 s each on 16 vCPUs (AMD EPYC, Intel Xeon).", "the change in the force constants, and the supercell's stability, 8 runs: 1 to 2 s each on 4 vCPUs (AMD EPYC, Intel Xeon).", "r²SCAN force constants in VASP, 5 runs (193 atoms): 917 to 2,156 s each on 32 vCPUs (AMD EPYC, Intel Xeon).", "the T-matrix, and the Boltzmann equation in phono3py, 2 runs: 185 to 194 s each on 16 vCPUs (AMD EPYC, Intel Xeon).", "the scattering's phase shifts, for any resonances, 2 runs: 71 to 83 s each on 16 vCPUs (AMD EPYC).", "HSE06 relaxation in VASP (73 atoms): 409 s on 16 vCPUs (Intel Xeon).", "HSE06 force constants in VASP, 2 runs (73 atoms): 1,243 to 2,282 s each on 16 vCPUs (AMD EPYC, Intel Xeon).", "PBEsol relaxation in VASP (73 atoms): 104 s on 16 vCPUs (Intel Xeon).", "PBEsol force constants in VASP (73 atoms): 684 s on 16 vCPUs (AMD EPYC).", "the T-matrix, and the Boltzmann equation in phono3py, with no result: 28 s on 16 vCPUs (Intel Xeon)."]}